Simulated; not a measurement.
{"formula": "Be2SeS", "space_group": "P-4m2", "property": "Raman spectrum", "method": {"name": "harmonic modes at Γ, from force constants, Born charges and Raman tensors by perturbation theory in r²SCAN, with Placzek's formula for a powder's areas at 532 nm and 300 K, off resonance", "program": "The DFT code, with our own scripts for the modes, their symmetries and their areas", "known_error": "In our tests on 40 insulators, half of 110 measured Raman lines were met within 1.4%, and nine in ten within 7%; the line of largest area was the one that is measured strongest in 8 of 10 crystals (whose spectra we took from memory), and no efficiency was set against a measured one."}, "notes": ["Strongest means of largest area. Widths aren't calculated, and a narrow line may stand taller.", "Only a few kinds of bond are examined in naming a mode's motion, so it may also stretch others.", "Polar modes are given at their transverse frequencies, with only the Raman area that is scattered within about 15 cm⁻¹ of those. Their longitudinal and oblique waves scatter at other frequencies, and are left out of the lines, the total and the shares.", "Stability away from Γ wasn't calculated.", "The remaining notes are on the crystal's structure and ground state.", "The gap in r²SCAN is typically 20 to 30% too narrow, by our tests."], "caution": "The crystal's structure or ground state is in some doubt; see the notes after the results.", "structure": {"cell": {"a": 3.547, "c": 5.013}, "sites": [["Be", "2g", 0, 0.5, 0.2634], ["Se", "1a", 0, 0, 0], ["S", "1c", 0.5, 0.5, 0.5]], "relaxed_in": "r²SCAN", "starting_structure": "a calculated one, made by putting other elements into a structure from the Materials Project or the Crystallography Open Database and relaxing it with the learned potential PET-OMat"}, "values": {"lines_allowed_by_symmetry": 6, "strongest_line_cm-1": 528, "strongest_line_percent_of_area": 47, "strongest_line_efficiency_1e-9_per_cm_per_sr": 110, "total_efficiency_1e-9_per_cm_per_sr": 230, "lines": [{"frequency_cm-1": 194, "symmetry": "E", "area_percent_of_strongest": "<1", "kinetic_energy_and_motion": "S 53%, Se 31%, Be 16%"}, {"frequency_cm-1": 299, "symmetry": "B2", "area_percent_of_strongest": 2, "kinetic_energy_and_motion": "S 60%, Se 35%"}, {"frequency_cm-1": 470, "symmetry": "E", "area_percent_of_strongest": 3, "kinetic_energy_and_motion": "Be 86%; stretches Be–S and Be–Se"}, {"frequency_cm-1": 528, "symmetry": "E", "area_percent_of_strongest": 100, "kinetic_energy_and_motion": "Be 84%; stretches Be–Se and Be–S"}, {"frequency_cm-1": 530, "symmetry": "B2", "area_percent_of_strongest": 47, "kinetic_energy_and_motion": "Be 82%; stretches Be–S and Be–Se"}, {"frequency_cm-1": 634, "symmetry": "A1", "area_percent_of_strongest": 59, "kinetic_energy_and_motion": "Be 100%; stretches Be–Se and Be–S"}], "optical_modes_by_where_symmetry_allows_them": {"Raman": "A1", "Raman and infrared": "2B2 + 3E"}, "mean_electronic_permittivity": 5.27}, "ground_state": {"method": "r²SCAN", "program": "dft", "energy_above_hull_meV_per_atom": 16, "magnetic_order": "none"}, "notes_on_the_results": {"notes": ["A spectrum might not resolve the strongest and the line at 529.8 cm⁻¹. As one line, they would have an efficiency of 159 × 10⁻⁹ per cm and steradian, but only vibrations that symmetry makes equal count as one line here.", "The remaining notes are on the crystal's structure and ground state.", "Another structure of this formula, one from Alexandria in space group I-42d, lies 6 meV per atom below the crystal."]}, "run_times": {"this_property": ["r²SCAN DFPT Γ-point phonons, permittivity and Born charges with their ground state (4 atoms, 150 k-points, further k-points of its own for the field's response): 19 s on 4 vCPUs (Intel Xeon 6975P-C).", "r²SCAN DFPT Raman tensors and χ⁽²⁾ with their ground state (4 atoms, 75 k-points, 486-point k-mesh for the density and further k-points of its own for the field's response): 34 s on 16 vCPUs (Intel Xeon).", "Together these used 10 vCPU-minutes."]}}